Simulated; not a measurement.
{"formula": "Sc2Ir", "space_group": "Fd-3m", "property": "orbital make-up of the electronic states", "method": {"name": "r²SCAN, with Löwdin's projections of the states", "program": "our DFT code", "known_error": "In our tests on 61 crystals, our DFT code and VASP agreed within 0.05 eV on a centre and 1 point on a share nine times in ten, but another choice of orbitals often changes a share by 10 to 60% of itself, and typically moves a centre by 0.1 eV, or by 0.3 for an early metal's d and 0.7 for a metal's p."}, "notes": ["Our DFT code projects the states on free atoms' orbitals, made orthogonal by Löwdin's method, and our own script averages over energy, so counts and shares are approximate.", "A shell's centre is the mean energy of the middle 80% of its filled states, over all its element's atoms, and its marks are the means around their 10% and 90% points. Its count includes its share of the bonds, so a formally empty shell has one too.", "Energies are from the Fermi level, and states are counted down to −12 eV, or −17 for Sc 3d. A shell may have gaps between its marks, so its centre is a mean and needn't be a level. Weight in a distant band can pull a mark far out, and the centre too.", "Densities of states are of both spins, and are converged to about 5%, except beside narrow peaks and in dips. Those at the Fermi level are averaged over about 0.1 eV, so beside a steep edge they take in its tail.", "The rest of the states lies in shells that aren't named, such as most elements' outer s, or in no orbital, as between the atoms. Most metals' empty p shells aren't projected on, so their neighbours' counts and shares take in part of that weight.", "The d shell of Sc is wide enough to take in part of the neighbours' states, so its weight in the filled states and at the Fermi level can be too high.", "These states are calculated without spin–orbit coupling, which would split Ir 5d.", "The remaining notes are on the crystal's structure and ground state.", "A real form can lie above another if it is made at high pressure or temperature. DFT can also misrank two forms, as r²SCAN puts rutile above anatase, and hcp Co above bcc."], "structure": {"origin_choice": 2, "cell": {"a": 12.273}, "sites": [["Sc", "16c", 0, 0, 0], ["Sc", "48f", 0.4367, 0.125, 0.125], ["Ir", "32e", 0.2156, 0.2156, 0.2156]], "relaxed_in": "r²SCAN", "starting_structure": "a calculated one from the Materials Project"}, "values": {"filled_shells": {"Sc 3d": {"electrons_per_atom": 1.8, "centre_eV": -1.8, "lower_mark_eV": -3.9, "upper_mark_eV": -0.2}, "Ir 5d": {"electrons_per_atom": 8.2, "centre_eV": -2.7, "lower_mark_eV": -3.9, "upper_mark_eV": -1.5}}, "states_at_the_fermi_level_per_eV_per_atom": 1.08, "mean_states_per_eV_per_atom_in_ranges_from_the_fermi_level": {"−1.5 to 0 eV": 0.67, "−0.3 to 0 eV": 0.83, "0 to 0.3 eV": 0.66, "0 to 1.5 eV": 0.86}, "shares_at_the_fermi_level_percent": {"Sc 3d": 71, "Ir 5d": 6, "the rest": 23}, "states_at_the_fermi_level_per_eV_per_atom_of_its_element": {"Sc 3d": 1.15, "Ir 5d": 0.19}}, "ground_state": {"method": "r²SCAN", "program": "our DFT code", "energy_above_hull_meV_per_atom": 49, "magnetic_order": "none"}, "notes_on_the_results": {"notes": ["Within 1.5 eV of the Fermi level the density of states, per eV and atom and averaged over about 0.1 eV, is highest (1.28) at +1.25 eV. Within 1.5 eV of the Fermi level it is lowest (0.37) at +0.25 eV.", "The remaining notes are on the crystal's structure and ground state.", "Another structure of this formula, one built by analogy in space group I4/mcm, lies 23 meV per atom below the crystal."]}, "run_times": {"this_property": ["Our DFT code, r²SCAN single point with density of states (24 atoms, 5×5×5 k-mesh, 10×10×10 k-mesh for the density of states): 38 s on 16 vCPUs (AMD EPYC)."]}}